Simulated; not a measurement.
{"step": "Co(CO)3(NO)* → Co(CO)2(NO)* + CO*", "covered_by": "Cl*, 8 in the cell, or 6.8 a nm²", "face": "CoSi(100)", "about": "Part of a network of reactions for the thermal atomic layer deposition of CoSi on itself. The slab was cut from the crystal at rev-vdW-DF2's lattice (a = 4.419 Å), and is 7.5 Å thick, with its lowest 50% of atoms held and Co and Si outermost. In rev-vdW-DF2 it had the lowest surface energy, by only 1 to 3%, of 29 endings of 6 low-index faces that aren't polar, each in its smallest cell, at chemical potentials midway between those of the film's equilibria with its two neighbouring solids. In rev-vdW-DF2's tests of this slab with Cl, CO and an adatom, a finer k-mesh than the energies' moved an energy of adsorption by up to 0.008 eV (0.5%), a wider cell (where the site was the same) by 0.005 eV (0.3%), and more held layers by 0.01 eV (0.7%), where the percentages are of those energies' mean size. The clean slab has no moment in rev-vdW-DF2, but r²SCAN+rVV10 has a magnetic state that is 20 meV an atom lower, which isn't used.", "method": "Plane-wave PAW DFT in our DFT code. rev-vdW-DF2 made the structures and vibrations, from starts that learned potentials proposed, and r²SCAN+rVV10, optB88-vdW and RPBE are single points on those structures. optB88-vdW is close kin to rev-vdW-DF2, so their agreement shows little. RPBE has no dispersion, so it binds large fragments too weakly, to the slab and to each other. A star marks what is adsorbed. Energies are electronic, with no zero-point energy unless they say so. PET-MAD ran with D3 dispersion. The slab is Co48Si48, with its lowest 48 atoms held, in a cell of 1.17 nm² by 27.5 Å, with a dipole correction. Its k-mesh is 2×2 shifted for structures and 3×3 for energies, which are extrapolated from a Gaussian smearing of 0.2 eV. Each energy had a search for lower electronic states. rev-vdW-DF2's also tested for a magnet, and the other methods have spin only where it found one. In a bond or a structure the slab's atoms are marked (s) and the layer's (l), and z is from the slab's highest atom under the layer alone. Atoms count as bonded within 1.22 times the sum of their covalent radii plus 0.1 Å, and hollows of different stacking aren't told apart. Wavenumbers are with the slab held still, so by the reduced mass the stretch of a bond to one of its atoms is too low, by up to about half where that atom is much the lighter. The layer is held still too, so the stretch of a heavy atom's bond to one of its light atoms can be several times too low. The layer's copies are spectators, and whatever the equation names is added to them. Every structure has that same count, which stay whole on the slab but are arranged anew, and its energy is taken against the layer alone, as its own search arranged it, which needn't be the lowest way. What is added can squeeze the spectators into the rest of a small cell, which can cost more than on a wide face at this coverage. Only a metal atom that is added, bare or in a complex, may bond to spectators, and not if one of its ligands is their like. Any other bond to one counts as another species, and so as another step. Whether such a layer would form, or last at a process's temperature, isn't tested here. Each reactant and product is at its lowest found, in a cell of its own with the whole layer. But Co(CO)3(NO)* was sought by landing the free molecule, so a lower form may lie behind a barrier. A path may pass through such a form, and the values still count from the given one.", "the_layer_alone_in_rev-vdW-DF2": {"copies_by_their_bonds": {"Cl to 1 Co and 1 Si": 4, "Cl to 1 Co": 2, "Cl to 1 Si": 2}}, "search": "The learned potential PET-MAD began 18 scans and 40 guesses with the bonds half made, tried tops in 80 further arrangements of the spectators, and refined the lowest. DFT tried 3 of its lowest paths, and a lower one may exist. Moves between sites, of the spectators too, are taken to be faster than the step.", "known_errors": ["Against 15 barriers of small molecules on Ru, Rh, Ir and NiAl, derived from measurements (three are those of functionals that match molecular beams, one of them RPBE), the mean absolute error was 0.41 eV (46% of the mean size) in rev-vdW-DF2, 0.50 (55%) in r²SCAN+rVV10, 0.35 (39%) in optB88-vdW and 0.16 (18%) in RPBE. On average rev-vdW-DF2 put the 7 from the gas 0.56 eV (77%) too low, the 5 splittings on the surface 0.29 eV (31%) too low and the 3 recombinations 0.28 eV (22%) too high. In rev-vdW-DF2, 29 differences between them of over 0.2 eV (0.87 on average) were 58% off, and 86% had the right sign. So rev-vdW-DF2 missed our pass mark (0.2 eV and 25%, with differences under 50% off and 85% right in sign). RPBE met it. Trends between faces are barely tested. No measured case had a halogen, a precursor or a large ligand, or was on Mo or a silicide.", "In all 26 whole reactions that were checked against tabulated enthalpies (of metal halides, carbonyls and RuO₄), all four methods put the way from the gaseous precursor to the film too far uphill, by a mean 1.6 to 1.9 eV a molecule (47% to 57% of the mean size). Their spread doesn't show this error, and how it's shared among the steps is unknown.", "That check is of clean faces. Among spectators only two values were checked, water's binding among O on Ru and CO's barrier to burning among O on Rh (with 0.44 of a layer, against the measured 0.5), and the mean absolute error was 0.18 eV (20% of the mean size) in rev-vdW-DF2, 0.33 (37%) in r²SCAN+rVV10, 0.18 (21%) in optB88-vdW and 0.27 (30%) in RPBE. These are too few for a pass.", "A lower arrangement may exist. A fragment that is no step's reactant has seldom had such a start.", "Of 161 random states and tops on covered faces, a search twice as long from another seed found one lower by over 0.1 eV for 29 (18%), by 1.12 eV at most, and only a higher one for 25. It found one for 1 of the 2 that had none.", "In 14 random cases with no spin in the narrower cells, VASP's r²SCAN+rVV10 gave the saddles' heights over their two ends within 0.008 eV of this program's on average (1.0% of their mean size), and 0.04 eV at worst."], "outcome": "The top is a saddle that was converged on DFT's forces, with a negative curvature along its mode. DFT relaxations from its two sides gave the structures before and after it. Those could stop at 0.05 eV/Å, so either may be a shelf and no true minimum. DFT also followed that first stretch, and its top lies 1.18 eV lower in rev-vdW-DF2, though that is no converged saddle.", "top_above_the_reactants_eV": {"covered": {"r²SCAN+rVV10": 1.4, "optB88-vdW": 1.17, "RPBE": 1.06}}, "top_above_the_free_molecule_eV": {"covered": {"r²SCAN+rVV10": -0.64, "optB88-vdW": -0.28, "RPBE": 2.47, "signs": "differ, but only by RPBE's"}}, "entrance": {"about": "A rough estimate of what it costs to get through the layer. PET-MAD pressed the molecule through the layer onto the slab and lifted it off in several ways, and DFT relaxed only the highest point of the lowest one or two, with the height of its centre held and springs that keep its bonds from stretching far, which can raise it. A point whose layer then moved by over 0.8 Å is passed over, so the easiest way in may be lower. It lay 2.6 Å from the slab. That is no saddle, it includes any rearranging of the layer, and the factor has no entropy. In rev-vdW-DF2 it takes 0.7 eV/Å to hold it there, so it's on a steep slope, and the top lies elsewhere. The layer moved by up to 0.3 Å in that relaxation, so a point further in may lie higher.", "above_the_free_molecule_eV": {"r²SCAN+rVV10": 0.56, "optB88-vdW": 0.73, "RPBE": 2.61, "signs": "agree"}, "°C": [200, 300, 400], "log10_Boltzmann_factor": {"rev-vdW-DF2": [-8.7, -7.2, -6.1], "r²SCAN+rVV10": [-6.0, -4.9, -4.2], "optB88-vdW": [-7.8, -6.4, -5.5], "RPBE": [-27.8, -22.9, -19.5], "range": [21.8, 18.0, 15.3], "range_without_RPBE": [2.7, 2.3, 1.9]}}, "rates": {"about": "By transition-state theory, at kT/h over the highest in free energy of the top and the two sides, with no tunnelling, diffusion or count of equivalent paths. Where two fragments meet, a constant is per site, and is to be multiplied by both coverages. The adsorbate's atoms vibrate harmonically on a rigid slab, with imaginary modes and those under 50 cm⁻¹ raised to that, which understates the entropy of what is loosely bound. They leave out the layer's own vibrations and the entropy of its arrangements. The products apart have no energy here, so no rise to them is counted.", "°C": [200, 300, 400], "forward": {"rev-vdW-DF2_zero_point_change_to_the_top_eV": -0.09, "rev-vdW-DF2_prefactor_over_the_top_at_300_°C_per_s": "7.2e+13", "log10_rate_constant_per_s": {"rev-vdW-DF2": [1.7, 4.0, 5.5], "r²SCAN+rVV10": [-0.2, 2.4, 4.2], "optB88-vdW": [2.2, 4.3, 5.8], "RPBE": [3.4, 5.3, 6.7], "range": [3.6, 2.9, 2.5], "range_without_RPBE": [2.4, 1.9, 1.6]}}, "from_the_gas": {"about": "Of an ideal gas that is trapped at every collision, and then either leaves or takes this step, on 15 sites a nm². It assumes a free way to where the path begins, which may be a ready hole in the layer, so the real chance may be orders of magnitude lower, as by the entrance's factor.", "collisions_per_site_and_s_at_10_Pa": [6100.0, 5600.0, 5100.0], "log10_chance_per_collision_if_the_way_in_is_free": {"rev-vdW-DF2": [-4.2, -4.4, -4.5], "r²SCAN+rVV10": [0.0, -0.3, -0.8], "optB88-vdW": [-2.6, -3.1, -3.4], "RPBE": [-31.9, -27.3, -24.0], "range": [31.9, 27.0, 23.2], "range_without_RPBE": [4.2, 4.1, 3.7]}}}, "in_rev-vdW-DF2": {"apart": {"Co(CO)3(NO)*": "Co to 2 Co and 1 Si; C to 1 Co; N to 1 Co and 1 Si; O to 1 Co and 1 Si"}, "along_the_path": {"before": {"eV_against_the_top_on_the_structures_mesh": -1.18, "parting_Co1–C6_Å": 1.76, "bonded": "Co to 2 Co and 1 Si; C to 1 Co; N to 1 Co and 1 Si; O to 1 Co and 1 Si"}, "top": {"eV_against_the_top_on_the_structures_mesh": 0.0, "parting_Co1–C6_Å": 2.66, "bonded": "Co to 2 Co and 1 Si; C to 1 Co; N to 1 Co and 1 Si; O to 1 Co and 1 Si"}, "after": {"eV_against_the_top_on_the_structures_mesh": -0.4, "parting_Co1–C6_Å": 4.64, "bonded": "Co to 2 Co and 1 Si; C to 1 Co; N to 1 Co and 1 Si; O to 1 Co and 1 Si"}}, "at_the_top": {"bonds_to_the_slab_Å": {"Co1–Si(s)": [2.25], "Co1–Co(s)": [2.47, 2.58], "C2–Co(s)": [1.85], "N8–Si(s)": [1.84], "N8–Co(s)": [1.9], "O9–Si(s)": [1.73], "O9–Co(s)": [2.0]}, "own_bonds_Å": {"Co1–C2": 2.0, "C2–O3": 1.17, "Co1–C4": 1.76, "C4–O5": 1.15, "C6–O7": 1.14, "Co1–N8": 1.96, "N8–O9": 1.55}, "bader_charge_e": -1.96, "bader_charges_e": {"Co1": 0.44, "C2": 0.77, "O3": -1.07, "C4": 0.92, "O5": -1.08, "C6": 1.1, "O7": -1.11, "N8": -0.95, "O9": -0.97}, "work_function_eV": {"the_layer_alone": 6.11, "with_it": 5.81}, "wavenumbers_cm-1": "204i 5i 44 72 87 96 120 137 147 168 221 229 318 332 349 382 397 423 464 476 479 511 585 685 1845 1998 2080", "to_the_nearest_spectators_Å": ["O9–Cl(l) 2.76", "O9–Cl(l) 3.02", "O5–Cl(l) 3.10"]}}, "notes": ["The clean face's top is no saddle.", "Where a top lies below the reactants or the products, the barrier is only the rise to the higher of those.", "In RPBE the reactant lies above the free molecule at this structure, so barriers and rates from that state mean little there."], "doubts": ["Some of these results are doubtful; see the notes after them."], "notes_on_the_results": {"doubts": ["Co(CO)3(NO)*, with the layer, moves an atom of the slab by about 1.05 Å, so it doesn't simply lie on the face as that was cut.", "Co(CO)3(NO)* is 0.64 eV higher in rev-vdW-DF2 in the lowest pose found with no bond past the usual limit.", "Co(CO)3(NO)* on the clean face has a pose 0.45 eV lower in rev-vdW-DF2 that counts as broken, though its Co–C distance is only 2.57 Å, so its energy depends on where a bond is taken to end.", "In rev-vdW-DF2 4 of 5 starts of Co(CO)3(NO)* on the clean face didn't stay as they were. The lowest of those became CoN(CO)2* + CO* + O*, 3.19 eV below the given state, which may be short-lived.", "On PET-MAD 12 of 112 starts of Co(CO)3(NO)* on the clean face broke up, so it may split as it lands. Its state is only the lowest that stayed whole.", "The top, with the layer, moves an atom of the slab by about 1.03 Å, so it doesn't simply lie on the face as that was cut."]}, "run_times": ["a search for a fragment's layers with the learned potential PET-MAD (114 atoms): 3,923 s on 16 vCPUs (AMD EPYC).", "anneals by molecular dynamics, and relaxations with a learned potential, and not DFT (104 atoms): 164 s on one shared H100.", "relaxations with a learned potential, and not DFT (104 atoms): 1 s on one shared H100.", "rev-vdW-DF2 relaxation of a slab in our DFT code, 5 runs (104 atoms): 70 to 169 s each on 16 vCPUs (AMD EPYC).", "rev-vdW-DF2 single point on a slab in our DFT code, with a search for lower electronic states, 4 runs (104 to 113 atoms): 26 to 1,247 s each on 16 vCPUs (AMD EPYC, Intel Xeon).", "a search for a fragment's poses with the learned potential PET-MAD (105 atoms): 2,188 s on 16 vCPUs (AMD EPYC).", "a search for a step's saddles with the learned potential PET-MAD, 2 runs (105 to 113 atoms): 1,780 to 1,889 s each on 16 vCPUs (AMD EPYC).", "a search for a fragment's poses among spectators with the learned potential PET-MAD (113 atoms): 1,436 s on 16 vCPUs (AMD EPYC).", "rev-vdW-DF2 search for a saddle and its ends in our DFT code, with the learned potential PET-MAD choosing the steps, 4 runs (113 atoms): 294 to 1,920 s each on 16 vCPUs (AMD EPYC, Intel Xeon).", "r²SCAN+rVV10 single point on a slab in our DFT code, with a search for lower electronic states, 2 runs (104 to 113 atoms): 163 to 837 s each on 16 vCPUs (AMD EPYC, Intel Xeon).", "optB88-vdW single point on a slab in our DFT code, with a search for lower electronic states, 2 runs (104 to 113 atoms): 53 to 72 s each on 16 vCPUs (AMD EPYC).", "RPBE single point on a slab in our DFT code, with a search for lower electronic states, 2 runs (104 to 113 atoms): 44 to 224 s each on 16 vCPUs (AMD EPYC, Intel Xeon).", "rev-vdW-DF2 force constants of an adsorbate by finite differences in our DFT code, 2 runs (113 atoms): 663 to 1,029 s each on 16 vCPUs (AMD EPYC, Intel Xeon)."]}